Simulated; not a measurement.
{"formula": "Nd4O4Se3", "space_group": "Amm2", "property": "Seebeck coefficient against doping and temperature", "of": {"carriers": "holes"}, "method": {"name": "Boltzmann equation at a constant relaxation time, on r²SCAN's bands with spin–orbit coupling", "program": "VASP 6.6.1 and BoltzTraP2 26.3.1", "known_error": "In our only tests with gaps over 1 eV in r²SCAN, on three oxides and TiCoSb, whose gaps reach 2.2 eV, it fell short of all 14 measured coefficients, typically by a third."}, "notes": ["The bands are VASP's, with its own PAW files, since our DFT code can't give spin–orbit coupling with the PAW files that we made to hold 4f in the core. So their gap without the coupling can differ from the ground state's.", "BoltzTraP2 interpolated the bands from 642 k-points that symmetry leaves distinct, and misses further points near the edges by about 1 meV.", "Each mass is that of one parabolic band with as many holes and the same conductivity or Seebeck coefficient.", "While one sign of carrier conducts, the coefficient depends on how the relaxation time changes with energy, and not on its length. The second set of values has scattering in proportion to the density of states, which in doped crystals missed measurements by more, nearly always falling short, and sometimes had the wrong sign.", "The highest power factor is sought among the dopings of 10¹⁷ to 10²¹ per cm³ that give the coefficient the carriers' own sign, and leave the Fermi level within 0.5 eV of the gap.", "Doping only moves the Fermi level in the static crystal's bands, which is crude at 10²¹ per cm³. Phonon drag and polarons are left out, and whether the crystal can be so doped or so heated isn't calculated.", "The remaining notes are on the crystal's structure and ground state.", "Nd is calculated as trivalent, with its 4f electrons held in the core, so their moment and levels are left out. Its PAW file is pslibrary's, regenerated with an added f projector that was set by agreement with VASP.", "The gap in r²SCAN is typically 20 to 30% too narrow, by our tests."], "caution": "Some of these results are doubtful; see the notes after them.", "values": {"net_doping_per_cm3": [1e+18, 1e+19, 1e+20, 1e+21], "seebeck_coefficient_microvolt_per_K": {"300 K": [601, 408, 244, 88], "600 K": [718, 520, 324, 130], "900 K": [750, 551, 353, 152]}, "seebeck_coefficient_with_scattering_by_density_of_states_microvolt_per_K": {"300 K": [468, 274, 114, 75], "600 K": [620, 424, 242, 118], "900 K": [700, 503, 311, 144]}, "seebeck_coefficient_by_axis_microvolt_per_K": {"a": {"300 K": [696, 499, 306, 94], "600 K": [745, 546, 345, 133], "900 K": [760, 561, 362, 154]}, "b": {"300 K": [523, 328, 156, 63], "600 K": [650, 453, 264, 115], "900 K": [717, 519, 324, 150]}, "c": {"300 K": [517, 322, 149, 39], "600 K": [627, 430, 238, 77], "900 K": [680, 482, 286, 104]}}, "conductivity_over_relaxation_time_1e18_per_ohm_m_s": {"300 K": [0.038, 0.39, 4.2, 50], "600 K": [0.045, 0.45, 4.6, 46], "900 K": [0.044, 0.44, 4.4, 43]}, "conductivity_over_relaxation_time_by_axis_1e18_per_ohm_m_s": {"a": {"300 K": [0.052, 0.54, 7.5, 130], "600 K": [0.098, 0.99, 10, 120], "900 K": [0.1, 1.0, 11, 110]}, "b": {"300 K": [0.054, 0.53, 4.5, 22], "600 K": [0.033, 0.32, 3.0, 21], "900 K": [0.025, 0.25, 2.4, 20]}, "c": {"300 K": [0.0087, 0.086, 0.72, 2.9], "600 K": [0.0048, 0.047, 0.43, 2.5], "900 K": [0.0032, 0.032, 0.3, 2.1]}}, "undoped_seebeck_coefficient_microvolt_per_K": {"900 K": -341}, "undoped_seebeck_coefficient_with_scattering_by_density_of_states_microvolt_per_K": {"900 K": -780}, "undoped_seebeck_coefficient_by_axis_microvolt_per_K": {"a": {"900 K": -441}, "b": {"900 K": 609}, "c": {"900 K": 267}}, "undoped_conductivity_over_relaxation_time_1e18_per_ohm_m_s": {"900 K": 0.00047}, "undoped_conductivity_over_relaxation_time_by_axis_1e18_per_ohm_m_s": {"a": {"900 K": 0.0013}, "b": {"900 K": 0.00012}, "c": {"900 K": 2e-05}}, "undoped_carriers_of_each_sign_per_cm3": {"900 K": 3600000000000000.0}, "fermi_level_below_the_valence_band_top_eV": {"300 K": [-0.09, -0.03, 0.04, 0.16], "600 K": [-0.26, -0.14, -0.02, 0.14], "900 K": [-0.46, -0.28, -0.1, 0.12]}, "conductivity_mass_in_electron_masses": {"300 K": [0.74, 0.73, 0.66, 0.56], "600 K": [0.62, 0.62, 0.61, 0.61], "900 K": [0.64, 0.64, 0.64, 0.66]}, "seebeck_mass_in_electron_masses": {"300 K": [2.3, 2.4, 3.0, 3.1], "600 K": [2.8, 2.8, 2.9, 2.5], "900 K": [2.4, 2.4, 2.4, 2.1]}, "highest_power_factor_over_relaxation_time_1e10_W_per_m_K2_s": {"300 K": 48, "600 K": 85, "900 K": 100}, "doping_at_that_power_factor_per_cm3": {"300 K": 5e+20, "600 K": 6e+20, "900 K": 7e+20}, "seebeck_coefficient_at_that_power_factor_microvolt_per_K": {"300 K": 136, "600 K": 172, "900 K": 183}, "gap_of_these_bands_eV": 1.71}, "structure": {"cell": {"a": 8.494, "b": 4.016, "c": 12.955}, "sites": [["Nd", "2a", 0, 0, 0], ["Nd", "2b", 0.5, 0, 0.017], ["Nd", "4c", 0.2367, 0, 0.6827], ["O", "2a", 0, 0, 0.5875], ["O", "2b", 0.5, 0, 0.6151], ["O", "4c", 0.244, 0, 0.087], ["Se", "2a", 0, 0, 0.3112], ["Se", "4c", 0.3541, 0, 0.3551]], "relaxed_in": "r²SCAN", "starting_structure": "a measured one from the Crystallography Open Database"}, "ground_state": {"method": "r²SCAN", "program": "our DFT code", "energy_above_hull_meV_per_atom": 0, "magnetic_order_without_4f_moments": "none"}, "repeats": [{"of": "Boltzmann transport at a constant relaxation time", "report": ["It gave no result. No second program here can calculate this crystal's bands in r²SCAN with spin–orbit coupling."]}], "notes_on_the_results": {"notes": ["The bands have a gap of 1.71 eV, against a gap of 1.73 eV without spin–orbit coupling. The 4f electrons of Nd are held in the core. That leaves out their moments, which would scatter the carriers, and their levels, which may lie in the gap and trap them.", "Within 0.3 eV of their top, the valence bands have maxima at the zone-boundary point k = (0.5, 0, 0) (one valley), at a point near k = (0.5, 0.37, 0.98) (2 valleys, 0.08 eV lower) and at the zone-boundary point k = (0.5, 0, 0) (one valley, 0.15 eV lower). Here k is in the reciprocal axes of the conventional cell. Valleys with a barrier of under 15 meV between them count as one.", "The undoped values hang on the gap, and the coefficient above all on the assumption that electrons and holes have the same relaxation time. At 900 K they hold only for a perfect crystal, since a real one's defects can outnumber so few carriers. At 900 K the coefficient can be tens of μV/K off, since the sums count no state over 18 kT from the Fermi level. At 300 and 600 K the gap is too wide for the sums to give them.", "The values without an axis are for grains of all orientations side by side. It can conduct under 5% as well along c as it does at best, so the coefficient there is of little use."]}, "run_times": {"this_property": ["VASP, r²SCAN single point, 2 runs (11 atoms): 66 s (24 k-points, light settings) and 3.3 min (96 k-points) on 4 vCPUs (AMD EPYC).", "VASP, r²SCAN single point with band energies (11 atoms, 48 k-points, bands at 85 k-points): 8.5 min on 4 vCPUs (AMD EPYC).", "VASP, r²SCAN+SOC single point with band energies, 4 runs (11 atoms, 48 k-points): from 11 min (bands at 40 k-points) to 42 min (bands at 251 k-points) on 16 vCPUs, summing to 1.8 h.", "BoltzTraP2, band interpolation and Boltzmann transport (11 atoms, 12 bands, 642 irreducible k-points): 25 s on 4 vCPUs (AMD EPYC).", "BoltzTraP2, band interpolation and search for valleys (11 atoms, 12 bands, 642 irreducible k-points): 21 s on 4 vCPUs (AMD EPYC).", "Together these used 30 vCPU-hours."]}}